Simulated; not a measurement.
{"formula": "RaSrSe2", "space_group": "R-3m", "property": "spin–orbit splittings at the band edges", "method": {"name": "r²SCAN with spin–orbit coupling", "program": "dft", "known_error": "In our tests on 11 semiconductors with no atom heavier than tellurium, r²SCAN's split-off energies were typically 5% under the measured ones (in Carrier and Wei, arXiv:cond-mat/0403409), while its gaps are usually too narrow, and its spin splittings have had only one test against measurement (Sakano et al., arXiv:1205.3005)."}, "notes": ["The bands, and so the gap, were made self-consistent with spin–orbit coupling, with no atom moved.", "The crystal has an inversion, which with time reversal keeps every level twofold, so no band's spins are split.", "Coordinates of k are in the reciprocal axes of the conventional cell.", "The remaining notes are on the crystal's structure and ground state.", "Nearly all the compounds of Ra from which the hull is built are copies of like elements' compounds, so a missing competing phase is likelier than usual.", "The gap in r²SCAN+rVV10 is typically 20 to 30% too narrow, by our tests.", "With spin–orbit coupling a gap in r²SCAN+rVV10 is usually too narrow, so it needn't be nearer the real one than the gap without."], "structure": {"cell": {"a": 4.602, "c": 22.709}, "sites": [["Ra", "3a", 0, 0, 0], ["Sr", "3b", 0, 0, 0.5], ["Se", "6c", 0, 0, 0.243]], "relaxed_in": "r²SCAN+rVV10", "starting_structure": "a guess, made by putting other elements into another crystal's structure, with its cell estimated from like compounds, by learned potentials and a fit to DFT's volumes"}, "values": {"r²SCAN_gap_without_the_coupling_eV": 2.52, "r²SCAN_gap_with_the_coupling_eV": 2.39, "valence_top_at": "Γ", "conduction_bottom_at": "zone-boundary point k = (0, 0.5, 1)", "valence_split_off_energy_eV": 0.46, "valence_spin_splitting_meV": 0, "valence_spin_splitting_coefficient_α_eV_Å": 0, "conduction_spin_splitting_meV": 0, "conduction_spin_splitting_coefficient_α_eV_Å": 0}, "ground_state": {"method": "r²SCAN+rVV10", "program": "dft", "energy_above_hull_meV_per_atom": 23, "magnetic_order": "none"}, "notes_on_the_results": {"notes": ["Without the coupling, the valence edge at Γ has three levels within 41 meV. With it, the second pair of levels there lies 38 meV lower than the first, and the third 476 meV lower. That fits one threefold level which the crystal field has split, with a split-off energy of 456 meV, though the levels' orbitals weren't examined.", "Without the coupling, the conduction edge isn't a threefold level that lies clear of the other bands, so it gets no split-off energy."]}, "run_times": {"this_property": ["r²SCAN single point, 2 runs (4 atoms): 7 s (64 k-points) and 14 s (256 k-points) on 4 vCPUs (Intel Xeon).", "r²SCAN single point with band energies, 2 runs (4 atoms, 64 k-points): 7 s (bands at 9 k-points) and 9 s (bands at 48 k-points) on 4 vCPUs (Intel Xeon).", "r²SCAN+SOC single point with band energies (4 atoms, 64 k-points, with a search for the band edges over many further k-points): 16 s on 16 vCPUs (AMD EPYC).", "Together these used 6.7 vCPU-minutes."]}}